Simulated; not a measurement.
{"formula": "GeS2", "space_group": "Fdd2", "property": "relaxed structure and ground state", "method": {"name": "r²SCAN+D3", "program": "dft", "in_general": "The crystal is relaxed with density functional theory in a plane-wave PAW code, using r²SCAN+D3, with spin. That is r²SCAN, a meta-GGA functional, with the D3(BJ) correction for dispersion forces. DFT starts from a learned potential's guess (PET-MAD or PET-OMat) where that lies near the starting structure, and from the starting structure too where the guess goes far. A few collinear magnetic orders are tried wherever a moment survives, and the relaxation keeps the starting symmetry unless such an order lowers it. All this is at 0 K, for perfectly ordered crystals, without zero-point energy, spin–orbit coupling or a Hubbard U. D3 adds an attraction between pairs of atoms, whose strength goes by their elements and their numbers of neighbours. It is used with Becke–Johnson damping and without its three-body term. D4 has one, but its pair terms differ too, since they depend on charges and have other fitted numbers. In the binding between layers, chains or molecules, that difference outweighed the triples in about half of 38 crystals that we compared. For some elements the pairs' strength can change abruptly with the number of neighbours, which put steps of up to 75 meV per atom in the energies of their measured crystals as we scaled the cells. Such steps turned up with Cr, Mn, Fe, Co, Ni, Ge, Mo, Tc, Ru, Pd, In, Sn, W, Re, Tl and Pb, though seldom with some of them."}, "notes": ["The dispersion term of r²SCAN+D3 can change abruptly with an atom's number of neighbours. As we scaled measured crystals' cells, this put steps of up to 5 meV per atom in the energies of some with Ge. We didn't check this crystal or its elements' references for such a step. One could make its cell and energy wrong."], "values": {"volume_Å3_per_atom": 25.35, "density_g_per_cm3": 2.99, "formation_energy_eV_per_atom": -0.394, "band_gap_eV": 2.75, "least_direct_gap_eV": 2.86, "magnetic_order": "none"}, "structure": {"cell": {"a": 11.76, "b": 22.523, "c": 6.891}, "sites": [["Ge", "8a", 0, 0, 0], ["Ge", "16b", 0.1239, 0.1125, 0.2664], ["S", "16b", 0.05, 0.4258, 0.3037], ["S", "16b", 0.0598, 0.3716, 0.817], ["S", "16b", 0.091, 0.2714, 0.4115]], "relaxed_in": "r²SCAN+D3", "starting_structure": "a calculated one from the Materials Project", "before_relaxation": {"space_group": "Fdd2", "cell": {"a": 11.668, "b": 22.674, "c": 7.262}, "sites": [["Ge", "8a", 0, 0, 0], ["Ge", "16b", 0.1211, 0.1128, 0.2565], ["S", "16b", 0.0483, 0.4265, 0.3112], ["S", "16b", 0.0655, 0.3714, 0.795], ["S", "16b", 0.0912, 0.2724, 0.4061]]}}, "notes_on_the_results": {"notes": ["Relaxed GeS₂: space group Fdd2, 18 atoms in the primitive cell, 25.35 Å³ per atom, 2.99 g/cm³", "Neighbours: Ge1 has 4 S at 2.23 Å [GeS₄ tetrahedron, angles 104 to 120°]. Ge2 has 4 S (1 at 2.21, 2 at 2.22 and 1 at 2.23 Å) [GeS₄ tetrahedron, angles 100 to 114°]. S1 has 2 Ge at 2.23 Å (101° apart). S2 has 2 Ge at 2.22 Å (102° apart). S3 has 2 Ge at 2.21 and 2.23 Å (102° apart). The shortest Ge–Ge distance is 3.44 Å.", "Formation energy: −0.394 eV per atom, from Ge (space group Fd-3m) and orthorhombic S₈ (space group Fddd).", "Magnetism: no moments survive from a start with parallel spins.", "Band gap (r²SCAN+D3): 2.75 eV, indirect, from a point near k = (1, 1, 0.22) to a point near k = (0, 0.5, 0.17). The least direct gap is 2.86 eV, at a point near k = (0, 0.25, 0.2). Here k is in the reciprocal axes of the conventional cell."]}, "run_times": {"this_calculation": ["The learned potential PET-MAD, first guess at the structure, which DFT may not use (18 atoms): 12 s on 4 vCPUs (AMD EPYC).", "r²SCAN+D3 single point, 2 runs (18 atoms): 19 s (96 k-points) and 26 s (20 k-points, spin-polarised) on 4 vCPUs (AMD EPYC).", "r²SCAN+D3 relaxation (18 atoms, 20 k-points, 7 steps): 26 s on 4 vCPUs (AMD EPYC).", "r²SCAN+D3 single point with band energies, 2 runs (18 atoms, 20 k-points): 8 s (bands at 37 k-points) and 19 s (bands at 55 k-points) on 16 vCPUs (AMD EPYC).", "r²SCAN+D3 single point with band energies (18 atoms, 20 k-points, bands at 20 k-points): 19 s on 4 vCPUs (AMD EPYC).", "s-dftd3, D3 dispersion energies at several volumes (18 atoms): 1 s on 4 vCPUs (AMD EPYC).", "Together these used 14 vCPU-minutes."]}}